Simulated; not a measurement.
{"material": "amorphous SiO₂/largely crystalline HfO₂ with an oxide layer of 75% Sm and 25% P", "family": "dipole layers between amorphous silica and largely crystalline hafnia", "design": {"dopant": "Sm", "codopant": "P", "share": 25}, "added_cations_1e14_per_cm2": {"P": 1.81, "Sm": 5.44}, "method": "Learned potentials made this structure. NEP89 quenched the two films, and PET-MAD relaxed them, and then, with every mass set to 25 u, melted the middle of the stack at 5000 K, held it at 3200 K for 4.5 ps, cooled it to 1400 K in 9 ps and then to 100 K, and relaxed it. r²SCAN in our DFT code at 500 eV (PAW, Γ point, dipole correction) then relaxed it for up to 12 steps, towards 0.12 eV/Å. Atoms tagged 0 stayed where the potentials put them, and those tagged 2 moved as one body. The undoped stacks' and crystalline oxides' values were calculated beforehand in our DFT code, with the same PAW files. A threshold shift is the vacuum step of a blank, which is the same stack with a layer of HfO₂, less this stack's. The learned potential is poor for open 4f shells, so it melted Y in place of Sm, and only the DFT relaxation tells the two apart. There Sm is trivalent, with its 4f electrons held in the core, so their levels are left out of the gap. In trials with P alone, no chain of bonds joined the silica to the hafnia in 3 of 16 cells. The shift of such a cell is that of two separate faces with the oxide between them, and not of a bonded gate stack.", "check_against_measurements": "This method missed its check: for six elements, differences between mean shifts were 0.32 V off, where 0.25 was allowed and predicting no change gives 0.44. That supports a large change's direction, and not its size. The other quantities are unchecked. No measured shift was compared for P. No measured shift was compared for Sm.", "limits": "There is no silicon channel, gate metal or fixed charge, and the layer was put at the interface by hand. The potentials have no explicit long-range electrostatics. PET-MAD's energies favour large dipoles more than r²SCAN's do, so it probably exaggerates differences between layers. The slab's free faces can set its gap. The melt's height is fixed by an assumed volume for each oxide, which the added thickness mostly repeats.", "note": "This is one small glass. Its step scatters from glass to glass by 0.6 to 1.2 V, depending on the layer, so only the mean of many is a prediction. A state's shares are as our DFT code divides it among the atoms, and another division would give other shares.", "caution": "Some of these results are doubtful; see the notes after them.", "zero_of_the_shifts": "The blank only adds HfO₂ to HfO₂, which should shift nothing, yet its vacuum step lies 0.26 ± 0.05 V from that of the stack with no layer, for an unknown cause. So the zero of these shifts is unsure by about that much, and those from the blank were mostly more negative than the measured ones.", "threshold_shift_of_all_cells_V": {"mean": -0.531, "standard_error": 0.08, "cells": 126, "mean_from_the_stack_with_no_layer": -0.278}, "r2SCAN": {"vacuum_step_hafnia_less_silica_eV": 0.196, "slab_gap_eV": 3.933, "highest_filled_state_shares": {"O": 0.95, "Si": 0.0, "Hf": 0.05, "P": 0.0, "Sm": 0.0}, "lowest_empty_state_shares": {"O": 0.69, "Si": 0.3, "Hf": 0.0, "P": 0.0, "Sm": 0.01}, "threshold_shift_V": -1.164, "largest_force_left_eV_per_angstrom": 0.083, "dopants": {"P": {"effective_coordination_number": 3.91, "oxygen_bond_angstrom": 1.537, "share_of_its_oxygens_on_Si": 0.12, "share_of_its_oxygens_on_Hf": 0.38}, "Sm": {"effective_coordination_number": 5.42, "oxygen_bond_angstrom": 2.329, "share_of_its_oxygens_on_Si": 0.22, "share_of_its_oxygens_on_Hf": 0.52}}, "Si_O_Si_bridges": 46, "oxygens_on_one_Si": 4, "O_O_bonds": 0}, "structure_from_the_learned_potentials": {"cell_angstrom": [10.5, 10.5, 30.0], "elements": "O O O Si O O Si O O Si Si Si O O Si Si O Si O Si O Si Si Si O O Si O Si O O O Si Si O O Si O O Si O O Si O O O O O O O O O O Si O Si Si O O Si O O O O O O O O Si O O O O Hf Hf O O O O O O O O Hf Hf O O Hf O O O Hf O O O O Hf Hf O O O O Hf O Hf O O O Hf O Hf Hf O O O O O Hf Hf Hf O O O Hf Hf O O Hf O Hf O O O Hf O Hf O O O O Hf O Hf O P Sm O O O Sm O O Sm O Sm O O O O O P Sm O O Sm O", "tags": "0110111100111100010000100000110111010111101111010000110011100111100010102121122122212112121111111122221112222122121112211221221112222211211222111111111111111111111111", "positions_angstrom": [[9.99, 1.163, 5.531], [7.191, 1.153, 11.24], [4.984, 10.356, 12.751], [6.334, 0.602, 7.32], [10.249, 8.194, 9.507], [7.614, 6.128, 13.216], [7.859, 5.048, 12.023], [0.634, 9.563, 11.493], [8.33, 4.993, 8.023], [7.31, 4.896, 9.287], [0.114, 1.74, 9.404], [4.417, 8.89, 9.946], [8.364, 9.434, 10.708], [0.364, 2.799, 10.604], [10.016, 8.405, 7.911], [2.273, 7.023, 7.141], [2.165, 5.665, 6.243], [8.213, 7.658, 13.293], [5.89, 4.426, 8.607], [10.462, 2.546, 6.32], [2.137, 4.033, 8.312], [7.879, 7.685, 6.097], [2.868, 5.362, 12.135], [8.198, 4.75, 6.406], [9.816, 9.944, 7.41], [5.176, 10.099, 6.768], [4.969, 8.501, 6.99], [7.59, 0.715, 6.302], [6.602, 2.666, 11.242], [7.46, 5.835, 10.594], [8.616, 7.689, 7.535], [4.818, 5.913, 20.056], [0.328, 4.251, 11.307], [9.8, 8.731, 10.964], [2.608, 6.528, 8.666], [7.454, 3.382, 10.034], [9.007, 10.452, 6.085], [1.474, 4.397, 12.477], [3.279, 4.862, 10.624], [7.871, 0.308, 10.029], [2.805, 0.612, 11.62], [3.49, 7.952, 6.546], [5.376, 8.756, 12.779], [9.439, 7.745, 12.217], [9.204, 1.078, 9.684], [5.001, 2.282, 11.393], [8.546, 9.016, 5.334], [9.402, 4.599, 11.961], [6.987, 0.029, 8.686], [0.841, 7.789, 7.19], [8.214, 6.169, 5.564], [1.482, 3.083, 5.959], [5.012, 8.165, 11.275], [4.443, 0.752, 11.494], [6.249, 7.796, 6.252], [5.566, 3.624, 7.208], [2.214, 5.188, 9.443], [6.976, 8.639, 13.032], [1.292, 0.632, 9.454], [2.477, 4.132, 6.727], [10.492, 2.224, 7.902], [6.902, 3.78, 12.413], [4.832, 10.471, 10.115], [2.781, 9.005, 9.984], [3.81, 4.934, 13.368], [5.664, 2.043, 7.521], [4.088, 3.887, 6.58], [4.992, 8.235, 8.579], [1.881, 10.201, 10.617], [6.736, 4.058, 6.16], [0.734, 5.3, 10.135], [9.41, 3.754, 5.976], [3.61, 0.38, 22.652], [8.844, 0.143, 20.444], [2.197, 5.636, 23.137], [0.445, 9.023, 14.748], [2.421, 9.217, 20.998], [8.818, 2.138, 24.617], [8.82, 9.134, 24.618], [2.493, 5.528, 21.093], [1.082, 0.387, 22.852], [6.333, 3.888, 22.853], [0.76, 9.137, 24.664], [6.086, 5.676, 18.279], [10.114, 0.386, 24.244], [2.87, 8.94, 17.147], [0.819, 5.293, 17.648], [2.198, 9.136, 23.138], [6.237, 9.731, 16.463], [8.819, 5.638, 24.62], [2.6, 0.563, 18.894], [8.734, 4.075, 20.499], [7.852, 2.161, 20.798], [4.614, 8.845, 19.728], [7.508, 5.604, 21.091], [5.195, 0.53, 18.78], [3.555, 7.383, 20.573], [6.426, 2.121, 18.989], [8.861, 7.381, 22.66], [3.568, 9.134, 24.611], [8.862, 0.382, 22.661], [0.759, 2.137, 24.665], [4.768, 9.2, 17.7], [7.524, 9.155, 21.057], [1.121, 5.287, 19.565], [6.334, 0.389, 22.852], [3.608, 3.884, 22.654], [1.08, 3.886, 22.849], [4.861, 7.386, 24.239], [0.113, 3.52, 20.066], [7.45, 9.137, 23.145], [2.196, 2.137, 23.137], [9.849, 5.946, 20.162], [6.007, 2.137, 24.666], [2.056, 7.19, 19.191], [5.345, 3.836, 18.843], [7.974, 4.176, 18.67], [4.861, 0.385, 24.238], [10.114, 3.886, 24.244], [1.352, 2.14, 19.189], [6.846, 5.449, 16.397], [1.083, 7.386, 22.851], [6.334, 7.388, 22.854], [4.013, 3.912, 20.465], [4.861, 3.886, 24.238], [6.008, 5.636, 24.666], [7.599, 6.935, 18.659], [7.737, 0.505, 16.705], [1.858, 6.54, 14.885], [7.448, 2.138, 23.144], [3.566, 2.134, 24.608], [3.568, 5.638, 24.609], [0.761, 5.635, 24.664], [10.113, 7.386, 24.243], [9.757, 8.815, 19.865], [8.41, 7.402, 20.411], [3.61, 7.382, 22.653], [2.512, 2.091, 20.996], [0.159, 0.696, 19.914], [8.858, 3.885, 22.661], [7.449, 5.637, 23.146], [6.008, 9.139, 24.665], [3.884, 0.451, 20.441], [4.858, 7.102, 17.353], [9.9, 8.516, 15.714], [5.172, 5.911, 15.069], [1.138, 2.275, 15.004], [4.54, 7.958, 13.912], [10.027, 3.959, 15.707], [2.016, 4.338, 14.833], [0.364, 2.206, 17.379], [10.332, 7.37, 16.626], [9.079, 5.428, 17.082], [6.696, 2.105, 17.026], [2.196, 8.169, 13.697], [5.05, 2.143, 20.704], [3.625, 4.977, 16.129], [9.322, 9.593, 16.6], [9.198, 1.575, 15.592], [8.714, 7.885, 14.818], [10.41, 2.449, 15.903], [1.235, 9.323, 19.044], [2.378, 6.875, 12.058], [2.593, 3.827, 19.065], [2.457, 6.734, 16.98], [7.983, 0.568, 18.693]]}, "structure_after_r2SCAN": {"cell_angstrom": [10.5, 10.5, 30.0], "elements": "O O O Si O O Si O O Si Si Si O O Si Si O Si O Si O Si Si Si O O Si O Si O O O Si Si O O Si O O Si O O Si O O O O O O O O O O Si O Si Si O O Si O O O O O O O O Si O O O O Hf Hf O O O O O O O O Hf Hf O O Hf O O O Hf O O O O Hf Hf O O O O Hf O Hf O O O Hf O Hf Hf O O O O O Hf Hf Hf O O O Hf Hf O O Hf O Hf O O O Hf O Hf O O O O Hf O Hf O P Sm O O O Sm O O Sm O Sm O O O O O P Sm O O Sm O", "tags": "0110111100111100010000100000110111010111101111010000110011100111100010102121122122212112121111111122221112222122121112211221221112222211211222111111111111111111111111", "positions_angstrom": [[9.99, 1.163, 5.531], [7.21, 1.177, 11.216], [5.098, 10.445, 12.696], [6.334, 0.602, 7.32], [10.239, 8.204, 9.505], [7.583, 6.15, 13.188], [7.822, 5.068, 12.004], [0.649, 9.567, 11.469], [8.33, 4.993, 8.023], [7.31, 4.896, 9.287], [0.128, 1.741, 9.407], [4.457, 8.922, 9.946], [8.356, 9.429, 10.72], [0.344, 2.815, 10.59], [10.016, 8.405, 7.911], [2.273, 7.023, 7.141], [2.165, 5.665, 6.243], [8.256, 7.637, 13.334], [5.89, 4.426, 8.607], [10.462, 2.546, 6.32], [2.137, 4.033, 8.312], [7.879, 7.685, 6.097], [2.8, 5.4, 12.107], [8.198, 4.75, 6.406], [9.816, 9.944, 7.41], [5.176, 10.099, 6.768], [4.969, 8.501, 6.99], [7.59, 0.715, 6.302], [6.605, 2.682, 11.213], [7.421, 5.852, 10.575], [8.616, 7.689, 7.535], [4.52, 5.978, 19.765], [0.281, 4.283, 11.264], [9.799, 8.736, 10.971], [2.608, 6.528, 8.666], [7.477, 3.384, 10.008], [9.007, 10.452, 6.085], [1.384, 4.485, 12.439], [3.214, 4.833, 10.611], [7.884, 0.306, 10.027], [2.832, 0.586, 11.638], [3.49, 7.952, 6.546], [5.469, 8.847, 12.772], [9.455, 7.748, 12.225], [9.242, 1.028, 9.671], [5.003, 2.317, 11.318], [8.546, 9.016, 5.334], [9.35, 4.614, 11.902], [6.987, 0.029, 8.686], [0.841, 7.789, 7.19], [8.214, 6.169, 5.564], [1.482, 3.083, 5.959], [5.164, 8.259, 11.246], [4.463, 0.788, 11.456], [6.249, 7.796, 6.252], [5.566, 3.624, 7.208], [2.178, 5.194, 9.436], [7.057, 8.684, 13.125], [1.334, 0.658, 9.452], [2.477, 4.132, 6.727], [10.492, 2.224, 7.902], [6.867, 3.802, 12.379], [4.812, 10.521, 10.058], [2.816, 9.008, 9.994], [3.748, 4.896, 13.279], [5.664, 2.043, 7.521], [4.088, 3.887, 6.58], [4.992, 8.235, 8.579], [1.908, 10.207, 10.607], [6.736, 4.058, 6.16], [0.671, 5.31, 10.063], [9.41, 3.754, 5.976], [3.336, 0.43, 22.363], [8.529, 0.207, 20.184], [1.924, 5.686, 22.848], [0.252, 9.233, 14.563], [2.155, 9.282, 20.709], [8.544, 2.188, 24.328], [8.546, 9.184, 24.329], [2.182, 5.581, 20.786], [0.808, 0.437, 22.563], [6.06, 3.938, 22.563], [0.487, 9.188, 24.375], [5.837, 5.689, 18.058], [9.84, 0.436, 23.955], [2.853, 9.116, 16.595], [0.755, 5.295, 17.218], [1.925, 9.186, 22.849], [6.069, 9.836, 16.078], [8.545, 5.688, 24.33], [2.289, 0.629, 18.571], [8.482, 4.106, 20.214], [7.569, 2.226, 20.53], [4.308, 8.9, 19.398], [7.307, 5.66, 20.802], [4.908, 0.583, 18.48], [3.276, 7.466, 20.299], [6.132, 2.182, 18.745], [8.588, 7.431, 22.371], [3.294, 9.184, 24.321], [8.588, 0.432, 22.372], [0.486, 2.187, 24.376], [4.649, 9.302, 17.358], [7.21, 9.198, 20.759], [0.904, 5.348, 19.186], [6.06, 0.439, 22.563], [3.335, 3.934, 22.365], [0.807, 3.936, 22.56], [4.588, 7.436, 23.95], [-0.132, 3.632, 19.787], [7.176, 9.188, 22.856], [1.923, 2.188, 22.848], [9.53, 6.004, 19.475], [5.734, 2.187, 24.376], [1.789, 7.263, 18.919], [5.038, 3.876, 18.615], [7.625, 4.195, 18.444], [4.587, 0.436, 23.949], [9.84, 3.936, 23.954], [1.046, 2.183, 18.921], [6.718, 5.461, 16.226], [0.81, 7.436, 22.562], [6.061, 7.438, 22.565], [3.705, 3.931, 20.196], [4.588, 3.936, 23.949], [5.735, 5.686, 24.377], [7.294, 7.044, 18.408], [7.479, 0.655, 16.426], [1.706, 6.64, 14.652], [7.175, 2.188, 22.855], [3.293, 2.185, 24.319], [3.295, 5.688, 24.32], [0.488, 5.685, 24.375], [9.84, 7.436, 23.954], [9.474, 8.893, 19.681], [8.14, 7.467, 20.137], [3.337, 7.432, 22.364], [2.21, 2.142, 20.699], [-0.173, 0.786, 19.64], [8.585, 3.935, 22.372], [7.175, 5.687, 22.857], [5.734, 9.189, 24.376], [3.569, 0.463, 20.122], [4.775, 7.217, 17.076], [9.86, 8.686, 15.638], [5.114, 5.943, 14.828], [0.814, 2.272, 14.781], [4.544, 8.062, 13.814], [9.718, 4.014, 15.479], [1.8, 4.361, 14.892], [-0.042, 2.225, 17.126], [10.51, 7.803, 16.708], [8.881, 5.631, 16.971], [6.385, 2.192, 16.775], [2.158, 8.391, 13.584], [4.743, 2.16, 20.428], [3.577, 5.019, 16.043], [9.068, 9.71, 16.4], [8.863, 1.656, 15.231], [8.828, 7.67, 14.87], [10.071, 2.506, 15.634], [0.854, 9.37, 18.615], [2.416, 6.936, 11.957], [2.316, 3.849, 18.763], [2.435, 6.879, 16.749], [7.682, 0.629, 18.426]]}, "notes_on_the_results": {"known_limit": "Where our DFT code holds a lanthanide's 4f shell in the core, it uses pslibrary's PAW files with an added f projector. That projector was set by agreement with VASP, so a repeat in VASP isn't wholly independent. "}, "run_times": ["melt and quench of 2 cells with the learned potential PET-MAD, 64 runs (166 atoms): 2,978 to 6,451 s each on 4 vCPUs (AMD EPYC, Intel Xeon).", "r²SCAN relaxation in our DFT code, 128 runs (166 atoms): 169 to 1,270 s each on 16 vCPUs (AMD EPYC, Intel Xeon).", "HSE06 single point in our DFT code, 3 runs (166 atoms): 434 to 578 s each on 16 vCPUs (AMD EPYC)."]}